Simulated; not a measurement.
{"step": "CCCH2CH2C(O)O* → CCCH2CH2CO* + O*", "face": "Ir(100)", "about": "Part of a network of reactions for the thermal atomic layer deposition of Ir on itself. The slab was cut from the crystal at rev-vdW-DF2's lattice (a = 3.859 Å), and is 7.7 Å thick, with its lowest 60% of atoms held. In rev-vdW-DF2 its surface energy is 22% above that of the lowest face that was tried, (111). In rev-vdW-DF2's tests of this slab with Cl, CO and an adatom, a finer k-mesh than the energies' moved an energy of adsorption by up to 0.009 eV (0.5%), a wider cell (where the site was the same) by 0.02 eV (0.9%), and more held layers by 0.06 eV (3.3%), where the percentages are of those energies' mean size. This face is as it was cut. A real clean Ir(100) takes on a denser, nearly hexagonal top layer, which many adsorbates undo, and which wasn't calculated.", "method": "Plane-wave PAW DFT in our DFT code. rev-vdW-DF2 made the structures and vibrations, from starts that learned potentials proposed, and r²SCAN+rVV10, optB88-vdW and RPBE are single points on those structures. optB88-vdW is close kin to rev-vdW-DF2, so their agreement shows little, and RPBE has no dispersion, so it binds large fragments too weakly. A star marks what is adsorbed. Each fragment is alone in its cell on a clean face, where a film that grows is crowded and rough. Energies are electronic, with no zero-point energy unless they say so. The slab is Ir80, with its lowest 48 atoms held, in a cell of 1.19 nm² by 25 Å, with a dipole correction. Its k-mesh is 2×2 shifted for structures and 3×3 shifted for energies, which are extrapolated from a Gaussian smearing of 0.2 eV. Each energy had a search for lower electronic states. rev-vdW-DF2's also tested for a magnet, and the other methods have spin only where it found one. Wavenumbers are with the slab held still, so by the reduced mass the stretch of a bond to one of its atoms is too low, by up to about half where that atom is much the lighter. Reactants and products are each at their lowest found, and apart, from runs that aren't among those timed here. Atoms count as bonded within 1.22 times the sum of their covalent radii plus 0.1 Å, and hollows of different stacking aren't told apart.", "search": "The learned potential PET-MAD began 18 scans and 40 guesses with the bonds half made, and refined the lowest, which it also tried at 24 other places. Another learned potential climbed from 32 copies of the lowest tops. DFT tried 2 of the lowest paths, and a lower one may exist. Moves between sites and conformers are taken to be faster than the step. One calculator jumped between all these structures, which is the likely cause of any warning on its trajectory's energy.", "known_errors": ["Against 15 barriers of small molecules on Ru, Rh, Ir and NiAl, derived from measurements (three are those of functionals that match molecular beams, one of them RPBE), the mean absolute error was 0.41 eV (46% of the mean size) in rev-vdW-DF2, 0.50 (55%) in r²SCAN+rVV10, 0.35 (39%) in optB88-vdW and 0.16 (18%) in RPBE. On average rev-vdW-DF2 put the 7 from the gas 0.56 eV (77%) too low, the 5 splittings on the surface 0.29 eV (31%) too low and the 3 recombinations 0.28 eV (22%) too high. In rev-vdW-DF2, 29 differences between them of over 0.2 eV (0.87 on average) were 58% off, and 86% had the right sign. So rev-vdW-DF2 missed our pass mark (0.2 eV and 25%, with differences under 50% off and 85% right in sign). RPBE met it. Trends between faces are barely tested. No measured case had a halogen, a precursor or a large ligand, or was on Mo or a silicide.", "A random 162 steps were searched again on PET-MAD alone, about three times as hard and from another seed. In rev-vdW-DF2 its top was over 0.1 eV lower (about 14% of a typical barrier) in 24, and that much higher in 11. Only 10 of the lower ones were converged saddles that lead to the products, and those were at most 0.5 eV lower.", "As a test of the program alone, VASP made r²SCAN+rVV10 single points on the same structures for 1099 steps of smaller fragments without spin. Its barriers differed from our DFT code's by a mean 0.004 eV (0.6% of their mean size), and by at most 0.03."], "outcome": "The top is a saddle that was converged on DFT's forces, with a negative curvature along its mode. DFT relaxations from its two sides gave the structures before and after it. Those could stop at 0.05 eV/Å, so either may be a shelf and no true minimum.", "top_above_the_reactants_eV": {"rev-vdW-DF2": 0.31, "r²SCAN+rVV10": 0.36, "optB88-vdW": 0.35, "RPBE": 0.53, "range": "0.22 eV, 57% of their mean size (0.05 eV without RPBE)"}, "reaction_energy_eV": {"rev-vdW-DF2": -0.26, "r²SCAN+rVV10": -0.29, "optB88-vdW": -0.18, "RPBE": 0.02, "range": "0.31 eV, 165% of their mean size (0.11 eV without RPBE)", "signs": "too near zero to tell"}, "rates": {"about": "By transition-state theory, at kT/h over the highest in free energy of the top and the two sides, with no tunnelling, diffusion or count of equivalent paths. Where two fragments meet, a constant is per site, and is to be multiplied by both coverages. The adsorbate's atoms vibrate harmonically on a rigid slab, with imaginary modes and those under 50 cm⁻¹ raised to that, which understates the entropy of what is loosely bound.", "°C": [200, 300, 400], "forward": {"rev-vdW-DF2_zero_point_change_to_the_top_eV": -0.07, "rev-vdW-DF2_prefactor_over_the_top_at_300_°C_per_s": "1.4e+12", "log10_rate_constant_per_s": {"rev-vdW-DF2": [9.6, 10.0, 10.4], "r²SCAN+rVV10": [9.1, 9.6, 10.0], "optB88-vdW": [9.1, 9.6, 10.0], "RPBE": [7.2, 8.1, 8.7], "range": [2.4, 1.9, 1.7], "range_without_RPBE": [0.5, 0.4, 0.4]}}, "backward": {"rev-vdW-DF2_zero_point_change_to_the_top_eV": 0.01, "rev-vdW-DF2_prefactor_over_the_top_at_300_°C_per_s": "5.9e+12", "log10_rate_constant_per_s": {"rev-vdW-DF2": [6.6, 7.7, 8.5], "r²SCAN+rVV10": [5.7, 7.0, 7.8], "optB88-vdW": [7.0, 8.0, 8.7], "RPBE": [7.2, 8.2, 8.9], "range": [1.5, 1.2, 1.1], "range_without_RPBE": [1.3, 1.0, 0.9]}}}, "in_rev-vdW-DF2": {"apart": {"CCCH2CH2C(O)O*": "C to 4 Ir; C to 2 Ir; O to 1 Ir (×2)", "CCCH2CH2CO*": "C to 2 Ir (×3); O to 2 Ir", "O*": "O to 2 Ir"}, "along_the_path": {"before": {"eV_against_the_top_on_the_structures_mesh": -0.19, "parting_C9–O10_Å": 1.45, "bonded": "C to 2 Ir (×2); C to 1 Ir; O to 2 Ir; O to 1 Ir"}, "top": {"eV_against_the_top_on_the_structures_mesh": 0.0, "parting_C9–O10_Å": 1.86, "bonded": "C to 2 Ir (×2); C to 1 Ir; O to 2 Ir; O to 1 Ir"}, "after": {"eV_against_the_top_on_the_structures_mesh": -0.47, "parting_C9–O10_Å": 2.83, "bonded": "C to 2 Ir (×2); C to 1 Ir; O to 2 Ir; O to 1 Ir"}}, "at_the_top": {"bonds_to_the_slab_Å": {"C1–Ir(s)": [2.0, 2.01], "C2–Ir(s)": [2.07, 2.12], "C9–Ir(s)": [2.08], "O10–Ir(s)": [2.0, 2.05], "O11–Ir(s)": [2.05]}, "own_bonds_Å": {"C1–C2": 1.42, "C2–C3": 1.51, "C3–C6": 1.54, "C6–C9": 1.53, "C9–O11": 1.29}, "bader_charge_e": -1.28, "bader_charges_e": {"C1": -0.31, "C2": -0.23, "C3": 0.08, "C6": 0.05, "C9": 0.76, "O10": -0.77, "O11": -1.02}, "work_function_eV": {"clean": 5.81, "with_it": 5.17}, "d_band_centre_of_the_bonded_atoms_when_clean_eV": -2.02, "largest_move_of_a_slab_atom_Å": 0.19, "wavenumbers_cm-1": "347i 132 156 195 219 261 358 366 380 392 407 445 539 545 601 629 766 863 942 985 1017 1147 1175 1255 1283 1308 1319 1398 1419 2944 2953 2988 3006", "structure_Å": "C1 0.00 0.00 1.20; C2 -0.05 1.36 1.61; C3 0.11 2.11 2.90; H4 -0.38 1.58 3.73; H5 -0.39 3.08 2.78; C6 1.61 2.33 3.19; H7 1.78 3.23 3.79; H8 2.02 1.47 3.75; C9 2.43 2.39 1.91; O10 2.68 4.18 1.49; O11 3.65 1.98 2.01; Ir(s) 1.38 -0.95 0.10; Ir(s) -1.35 -0.97 0.09; Ir(s) 1.44 1.81 0.17; Ir(s) -1.35 1.81 0.05; Ir(s) 1.31 4.52 0.06; Ir(s) 4.14 4.52 0.09; Ir(s) 4.18 1.71 0.04"}}, "run_times": ["a search for a fragment's poses with the learned potential PET-MAD (91 atoms): 639 s on 16 vCPUs (Intel Xeon).", "a search for a step's saddles with the learned potential PET-MAD (91 atoms): 1,609 s on 16 vCPUs (Intel Xeon).", "rev-vdW-DF2 search for a saddle and its ends in our DFT code, with the learned potential PET-MAD choosing the steps (91 atoms): 1,700 s on 16 vCPUs (Intel Xeon).", "rev-vdW-DF2 relaxation of a slab in our DFT code (80 atoms): 58 s on 16 vCPUs (Intel Xeon).", "rev-vdW-DF2 single point on a slab in our DFT code, with a search for lower electronic states, 3 runs (80 to 91 atoms): 29 to 641 s each on 16 vCPUs (AMD EPYC).", "r²SCAN+rVV10 single point on a slab in our DFT code, with a search for lower electronic states, 2 runs (80 to 91 atoms): 193 to 398 s each on 16 vCPUs (AMD EPYC, Intel Xeon).", "optB88-vdW single point on a slab in our DFT code, with a search for lower electronic states, 2 runs (80 to 91 atoms): 49 to 237 s each on 16 vCPUs (AMD EPYC, Intel Xeon).", "RPBE single point on a slab in our DFT code, with a search for lower electronic states, 2 runs (80 to 91 atoms): 56 to 67 s each on 16 vCPUs (AMD EPYC, Intel Xeon).", "searches for saddles and their ends with a learned potential, and not DFT (91 atoms): 26 s on one shared H100.", "rev-vdW-DF2 force constants of an adsorbate by finite differences in our DFT code, 2 runs (91 atoms): 892 to 2,428 s each on 16 vCPUs (AMD EPYC, Intel Xeon)."]}